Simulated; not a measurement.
{"formula": "SrRhIrB2", "space_group": "I-4m2", "property": "Bader charges", "method": {"name": "r²SCAN, with Bader's analysis of the density", "program": "our DFT code", "known_error": "In our tests on over 100 crystals, our DFT code's and VASP's mean charges of an element differed by 0.01 e in the median, and by about 0.3 e at most, in perchlorates, where our DFT code's match a calculation with all the electrons."}, "notes": ["A Bader charge is not an oxidation state: in a salt it's usually smaller, and in an alloy it also counts how the atoms share the space.", "Our own script averages the atoms' charges, and gives any maximum of the density on a bond between two like atoms of a non-metal or metalloid to those atoms.", "Electrons between the atoms, as in an electride, count as an atom's unless the density has a maximum there.", "The values leave out spin–orbit coupling."], "structure": {"cell": {"a": 3.905, "c": 10.606}, "sites": [["Sr", "2a", 0, 0, 0], ["Rh", "2c", 0, 0.5, 0.25], ["Ir", "2d", 0, 0.5, 0.75], ["B", "4e", 0, 0, 0.325]], "relaxed_in": "r²SCAN", "starting_structure": "a calculated one from the Alexandria database"}, "values": {"mean_charges_e": {"Sr": 1.43, "Rh": -0.4, "Ir": -0.76, "B": -0.13}, "mean_basin_volumes_Å3": {"Sr": 18.6, "Rh": 17.6, "Ir": 20.5, "B": 12.1}}, "ground_state": {"method": "r²SCAN", "program": "our DFT code", "energy_above_hull_meV_per_atom": 51, "magnetic_order": "none"}, "run_times": {"this_property": ["Our DFT code, r²SCAN single point with Bader charges (5 atoms, 1,125 k-points): 21 s on 4 vCPUs (AMD EPYC)."]}}